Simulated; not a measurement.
{"formula": "C9H7AgN2", "space_group": "P2_1", "property": "electric field gradients and quadrupole couplings", "method": {"name": "r²SCAN+rVV10", "program": "dft", "known_error": "In our tests on 74 crystals, 83 quadrupole couplings of various elements lay typically 10% from the measured ones, and within 25% four times in five, though small ones can be far off."}, "notes": ["The gradients are for atoms at rest. Vzz is the tensor's principal value of largest size. A coupling is the size of eQVzz/h, for the isotope's tabulated quadrupole moment Q (Stone, IAEA, INDC(NDS)-0833, 2021). A site's number counts its element's sites in the structure's order.", "Our tests had no ²H, and no ¹⁴N in a molecule. Where water or a CH₃, NH₃ or NH₄ group turns, a measured coupling is an average, and can be far smaller.", "The remaining notes are on the crystal's structure and ground state.", "The gap in r²SCAN+rVV10 is typically 20 to 30% too narrow, by our tests."], "caution": "Some of these results are doubtful; see the notes after them.", "structure": {"cell": {"a": 9.782, "b": 6.649, "c": 12.36, "beta": 102.23}, "sites": [["Ag", "2a", 0.0096, -0.0092, 0.3781], ["Ag", "2a", 0.0511, 0.0185, 0.8836], ["C", "2a", 0.013, 0.0152, 0.1258], ["C", "2a", 0.0429, 0.0083, 0.6285], ["C", "2a", 0.1378, 0.543, 0.9105], ["C", "2a", 0.1615, 0.4717, 0.3329], ["C", "2a", 0.1748, 0.4457, 0.445], ["C", "2a", 0.1925, 0.0442, 0.6396], ["C", "2a", 0.2141, 0.6477, 0.8444], ["C", "2a", 0.2097, 0.4721, 0.0135], ["C", "2a", 0.2205, 0.9902, 0.2301], ["C", "2a", 0.2327, 0.9841, 0.1214], ["C", "2a", 0.2621, 0.1852, 0.7159], ["C", "2a", 0.2685, 0.942, 0.5725], ["C", "2a", 0.3563, 0.6834, 0.8811], ["C", "2a", 0.3511, 0.5107, 0.0507], ["C", "2a", 0.4024, 0.2287, 0.7219], ["C", "2a", 0.409, 0.9852, 0.5789], ["C", "2a", 0.4255, 0.6172, 0.9852], ["C", "2a", 0.476, 0.1305, 0.6526], ["N", "2a", 0.0244, 0.5118, 0.2871], ["N", "2a", 0.0454, 0.4695, 0.4689], ["N", "2a", 0.082, 0.01, 0.2323], ["N", "2a", 0.1019, 0.0004, 0.056], ["H", "2a", 0.1612, 0.7026, 0.7637], ["H", "2a", 0.155, 0.3825, 0.0642], ["H", "2a", 0.2049, 0.2647, 0.7689], ["H", "2a", 0.2177, 0.8254, 0.5166], ["H", "2a", 0.2384, 0.4582, 0.2825], ["H", "2a", 0.2657, 0.4117, 0.5086], ["H", "2a", 0.3, 0.9835, 0.3053], ["H", "2a", 0.3243, 0.9696, 0.0865], ["H", "2a", 0.4117, 0.7657, 0.8279], ["H", "2a", 0.4036, 0.4568, 0.1315], ["H", "2a", 0.4538, 0.3408, 0.7803], ["H", "2a", 0.4148, 0.6656, 0.343], ["H", "2a", 0.4667, 0.904, 0.5267], ["H", "2a", 0.4642, 0.1489, -0.0152]], "relaxed_in": "r²SCAN+rVV10", "starting_structure": "a measured one from the Crystallography Open Database"}, "values": {"sites": {"Ag1": {"Vzz_1e21_V_per_m2": -28.0, "asymmetry": 0.12}, "Ag2": {"Vzz_1e21_V_per_m2": -27.7, "asymmetry": 0.13}, "C1": {"Vzz_1e21_V_per_m2": -1.12, "asymmetry": 0.23}, "C2": {"Vzz_1e21_V_per_m2": -1.1, "asymmetry": 0.28}, "C3": {"Vzz_1e21_V_per_m2": 2.52, "asymmetry": 0.48}, "C4": {"Vzz_1e21_V_per_m2": -1.85, "asymmetry": 0.05}, "C5": {"Vzz_1e21_V_per_m2": -1.89, "asymmetry": 0.11}, "C6": {"Vzz_1e21_V_per_m2": 2.56, "asymmetry": 0.45}, "C7": {"Vzz_1e21_V_per_m2": 2.84, "asymmetry": 0.14}, "C8": {"Vzz_1e21_V_per_m2": 2.84, "asymmetry": 0.15}, "C9": {"Vzz_1e21_V_per_m2": -1.79, "asymmetry": 0.12}, "C10": {"Vzz_1e21_V_per_m2": -1.9, "asymmetry": 0.03}, "C11": {"Vzz_1e21_V_per_m2": 2.9, "asymmetry": 0.12}, "C12": {"Vzz_1e21_V_per_m2": 2.86, "asymmetry": 0.13}, "C13": {"Vzz_1e21_V_per_m2": 2.95, "asymmetry": 0.14}, "C14": {"Vzz_1e21_V_per_m2": 2.97, "asymmetry": 0.14}, "C15": {"Vzz_1e21_V_per_m2": 3.07, "asymmetry": 0.1}, "C16": {"Vzz_1e21_V_per_m2": 2.99, "asymmetry": 0.16}, "C17": {"Vzz_1e21_V_per_m2": 2.88, "asymmetry": 0.13}, "C18": {"Vzz_1e21_V_per_m2": 2.92, "asymmetry": 0.11}, "N1": {"Vzz_1e21_V_per_m2": -3.57, "asymmetry": 0.95, "Vzz_axis": "at 54° to its shortest bond (to C)", "isotope": "14N", "quadrupole_coupling_size_MHz": 1.76, "highest_NQR_line_MHz": 1.74}, "N2": {"Vzz_1e21_V_per_m2": -3.57, "asymmetry": 0.94, "Vzz_axis": "at 54° to its shortest bond (to C)", "isotope": "14N", "quadrupole_coupling_size_MHz": 1.76, "highest_NQR_line_MHz": 1.74}, "N3": {"Vzz_1e21_V_per_m2": -3.54, "asymmetry": 0.99, "isotope": "14N", "quadrupole_coupling_size_MHz": 1.75, "highest_NQR_line_MHz": 1.74}, "N4": {"Vzz_1e21_V_per_m2": 3.54, "asymmetry": 0.98, "isotope": "14N", "quadrupole_coupling_size_MHz": 1.75, "highest_NQR_line_MHz": 1.74}, "H1": {"Vzz_1e21_V_per_m2": 2.84, "asymmetry": 0.06, "isotope": "2H", "quadrupole_coupling_size_MHz": 0.197, "highest_NQR_line_MHz": 0.15}, "H2": {"Vzz_1e21_V_per_m2": 2.84, "asymmetry": 0.07, "isotope": "2H", "quadrupole_coupling_size_MHz": 0.197, "highest_NQR_line_MHz": 0.151}, "H3": {"Vzz_1e21_V_per_m2": 2.83, "asymmetry": 0.06, "isotope": "2H", "quadrupole_coupling_size_MHz": 0.196, "highest_NQR_line_MHz": 0.15}, "H4": {"Vzz_1e21_V_per_m2": 2.8, "asymmetry": 0.06, "isotope": "2H", "quadrupole_coupling_size_MHz": 0.193, "highest_NQR_line_MHz": 0.148}, "H5": {"Vzz_1e21_V_per_m2": 3.0, "asymmetry": 0.1, "isotope": "2H", "quadrupole_coupling_size_MHz": 0.207, "highest_NQR_line_MHz": 0.161}, "H6": {"Vzz_1e21_V_per_m2": 2.96, "asymmetry": 0.09, "isotope": "2H", "quadrupole_coupling_size_MHz": 0.205, "highest_NQR_line_MHz": 0.158}, "H7": {"Vzz_1e21_V_per_m2": 3.0, "asymmetry": 0.09, "isotope": "2H", "quadrupole_coupling_size_MHz": 0.207, "highest_NQR_line_MHz": 0.16}, "H8": {"Vzz_1e21_V_per_m2": 2.98, "asymmetry": 0.1, "isotope": "2H", "quadrupole_coupling_size_MHz": 0.206, "highest_NQR_line_MHz": 0.16}, "H9": {"Vzz_1e21_V_per_m2": 2.89, "asymmetry": 0.06, "isotope": "2H", "quadrupole_coupling_size_MHz": 0.2, "highest_NQR_line_MHz": 0.153}, "H10": {"Vzz_1e21_V_per_m2": 2.9, "asymmetry": 0.06, "isotope": "2H", "quadrupole_coupling_size_MHz": 0.201, "highest_NQR_line_MHz": 0.153}, "H11": {"Vzz_1e21_V_per_m2": 2.88, "asymmetry": 0.06, "isotope": "2H", "quadrupole_coupling_size_MHz": 0.199, "highest_NQR_line_MHz": 0.152}, "H12": {"Vzz_1e21_V_per_m2": 2.86, "asymmetry": 0.05, "isotope": "2H", "quadrupole_coupling_size_MHz": 0.198, "highest_NQR_line_MHz": 0.151}, "H13": {"Vzz_1e21_V_per_m2": 2.87, "asymmetry": 0.06, "isotope": "2H", "quadrupole_coupling_size_MHz": 0.198, "highest_NQR_line_MHz": 0.152}, "H14": {"Vzz_1e21_V_per_m2": 2.87, "asymmetry": 0.06, "isotope": "2H", "quadrupole_coupling_size_MHz": 0.198, "highest_NQR_line_MHz": 0.152}}}, "ground_state": {"method": "r²SCAN+rVV10", "program": "dft", "energy_above_hull_meV_per_atom": 214, "magnetic_order": "none"}, "notes_on_the_results": {"notes": ["By Löwdin's projections, N1's p orbital along the axis of Vzz holds 1.50 electrons, and the two across it 1.26 each on average; N2's p orbital along the axis of Vzz holds 1.49 electrons, and the two across it 1.26 each on average; N4's p orbital along the axis of Vzz holds 1.15 electrons, and the two across it 1.43 each on average. These counts move charge from anions to cations, so they compare only between sites with like neighbours, and to about 0.03 electron. In our tests such counts followed large changes of a gradient, but not always those of about 10%.", "Where the asymmetry is near 1, Vzz's sign and axis say little.", "The remaining notes are on the crystal's structure and ground state.", "Its volume ends 9% smaller than in the measured structure from which it began. The calculation leaves out thermal and zero-point expansion."]}, "run_times": {"this_property": ["r²SCAN+rVV10 single point with electric field gradients (76 atoms, 48 k-points): 45 s on 16 vCPUs (AMD EPYC).", "r²SCAN+rVV10 single point (76 atoms, 48 k-points): 70 s on 16 vCPUs (AMD EPYC).", "Together these used 31 vCPU-minutes."]}}